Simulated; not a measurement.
{"series": "Guests making the same hops into vacancies of amorphous Ta₄₀W₃₅Si₂₅, in which only the guest changes", "guest": "Sn", "host": "amorphous Ta₄₀W₃₅Si₂₅", "what": "One Sn atom on a site of Ta or W, hopping into a vacancy of that site's element beside it. A real glass needn't diffuse by vacancies, which can close up, above all when it's warm.", "method": "Plane-wave PAW DFT in our DFT code, in neutral cells at the host's own lattice, with a Gaussian smearing of 0.1 eV and no vibrational terms. r²SCAN relaxed the atoms to about 0.025 eV/Å, and ran climbing-image elastic bands to 0.06, at the one k-point (¼, ¼, ¼) and without the program's default test that a top has only one unstable direction. Its energies are single points with a search for lower electronic states, on a shifted 2×2×2 mesh, with a smooth cutoff centred on 510 eV, and are extrapolated to no smearing. PBEsol and RPBE have the same structures, scaled to the host's volume in that functional, with no relaxation or search of their own, so a very low barrier can come out negative. They start from r²SCAN's state, or for a foreign guest from V to Ni afresh, with a moment on it.", "search": "The learned potential PET-MAD-S 1.6 tried 24 random vacancies, each with up to three of its nearest like atoms. 22 stayed open at both ends of a hop with a barrier, and each took its easiest such hop. r²SCAN ran 12 of them for the host's own atom, and these are among those that it confirmed. So they aren't a fair sample of all its sites, and probably favour that atom over a guest. A guest starts from that atom's band. The potential also relaxed three bowed paths for it, and r²SCAN ran the lowest that went another way, if that was about as low. Other neighbours' hops, and the vacancy's way back round the guest, weren't tried.", "definitions": "The substitution energy is that of exchanging a host atom for the guest, with both elements as reservoirs. It and the binding count from any lower state to which the host relaxed once its atom was put back (host_settled_by_eV). A vacancy's formation energy is against its own element too. The binding is positive where the guest makes the vacancy cheaper to form. The barrier is the path's top over its start. The activation over the host's own atom is the guest's barrier, less that atom's on the same hop and less the binding. An element's reference is its crystal, relaxed in each functional: white (β) Sn; body-centred cubic Ta; body-centred cubic W. A rate is (kT/h) exp(−barrier/kT), with that prefactor assumed, for a guest that is already at the start. It ignores the hop back, and so is no rate of diffusion. Neighbours lie within 0.45 Å of the sum of the two covalent radii. Charges and volumes are Bader's, and are null where the program warned of unstable basins at or beside the guest, and for Be, whose charges proved erratic. Moments are Hirshfeld's, and in a host that is otherwise no magnet a small one on the cell alone may be an artefact. atoms_near lists those within 3.6 Å of the guest, by their x, y and z from it in Å. band is at the one k-point, and gives each image's distance of the guest from its start in Å, and its energy in eV. Of the other bands, an unfinished one was usually stopped as too high, so its top is no saddle, and one to no well ends under 0.05 eV below its top. band's_warnings are the program's own codes. estimated_change_at_a_relaxed_volume_eV comes from the pressures and the bulk modulus, and isn't included in any value.", "lab_check": "This sort of host hasn't been checked. In metallic glasses, changes between guests in the main method's mean activation over the host's own atom missed those in measured activation energies of diffusion by 105% of their size.", "known_errors": "Sites differ, and one guest's barriers in one host scatter by a median 60% of their mean. A missed path leaves a barrier too high. Twice as many bowed paths from another seed moved 48 barriers by a mean of 0.000 eV (0.0% of their mean size). Going from the one k-point to the mesh moved 1309 barriers of voids and vacancies by a mean of 0.05 eV (5% of their mean size), and a 3×3×3 mesh then moved 16 voids' barriers by a mean of 0.02 eV (1% of their mean size). VASP's r²SCAN, on the same structures, differed from 23 barriers by a mean of 0.005 eV (0.5% of their mean size). The test of a top's order left 13 voids' barriers unchanged, 12 of them in metallic glasses. Three more, in trial cells of nitrides, gave no comparison, as the repeat found a lower start. No larger cell was tried.", "the_host": {"cells": "3 periodic cells with no surface, chosen from four or five for a low energy and no strong Bragg peak, though so small a cell can be partly ordered or demixed. Learned potentials quenched them from the melt (NEP89, under 1 GPa, at about 4 and 60 K/ps). The learned PET-MAD-S 1.6 annealed each briefly and kept whichever of 570 or more local disturbances, swaps of unlike atoms among them, lowered it, and r²SCAN relaxed it to about zero stress. Such a glass can still settle further, and a deposited film can be more porous, less pure or crystalline.", "atoms_in_a_cell": {"Si": 25, "Ta": 40, "W": 35}, "in_r²SCAN_without_spin": {"density_g_cm3": 14.7, "one_cell's_rough_bulk_modulus_GPa": 240, "states_at_the_Fermi_level_per_eV_and_atom": 0.52, "mean_Bader_charges_e": {"Si": -0.92, "Ta": 0.78, "W": -0.23}}}, "over_the_hops": {"on_Ta_sites": {"substitution_energy_eV": {"count": 2, "mean": {"r²SCAN": 2.01, "PBEsol": 1.8, "RPBE": 1.92}, "r²SCAN's_range": [1.49, 2.52], "r²SCAN's_standard_error": 0.51, "methods'_agreement_beyond_0.05_eV": {"on_each_member's_sign": {"agree": 2, "disagree": 0}, "on_each_pair's_order": {"agree": 1, "disagree": 0}}}, "binding_to_the_vacancy_eV": null, "barrier_eV": null, "activation_over_the_host's_own_atom_eV": null}, "on_W_sites": {"substitution_energy_eV": {"count": 2, "mean": {"r²SCAN": 1.23, "PBEsol": 1.14, "RPBE": 1.28}, "r²SCAN's_range": [0.71, 1.74], "r²SCAN's_standard_error": 0.51, "methods'_agreement_beyond_0.05_eV": {"on_each_member's_sign": {"agree": 2, "disagree": 0}, "on_each_pair's_order": {"agree": 1, "disagree": 0}}}, "binding_to_the_vacancy_eV": {"count": 1, "mean": {"r²SCAN": 0.16, "PBEsol": 0.15, "RPBE": 0.14}, "methods'_agreement_beyond_0.05_eV": {"on_each_member's_sign": {"agree": 1, "disagree": 0}}}, "barrier_eV": {"count": 1, "mean": {"r²SCAN": 1.03, "PBEsol": 1.04, "RPBE": 0.9}, "methods'_agreement_beyond_0.05_eV": {"on_each_member's_sign": {"agree": 1, "disagree": 0}}}, "activation_over_the_host's_own_atom_eV": {"count": 1, "mean": {"r²SCAN": -1.9, "PBEsol": -1.84, "RPBE": -1.82}, "methods'_agreement_beyond_0.05_eV": {"on_each_member's_sign": {"agree": 1, "disagree": 0}}}}}, "hops": [{"hop": 1, "cell": 1, "between_sites_of": "Ta", "no_barrier": "The guest hardly rests at its start, as its path rises by under 0.05 eV, on the band or in the single points.", "no_binding": "The pair falls from its start with hardly any barrier, so that is no resting place.", "substitution_energy_eV": {"r²SCAN": 1.49, "PBEsol": 1.32, "RPBE": 1.49}, "barrier_of_the_host's_own_atom_eV": {"r²SCAN": 0.47, "PBEsol": 0.41, "RPBE": 0.42}, "vacancy's_formation_energy_with_no_guest_eV": {"r²SCAN": 3.08, "PBEsol": 3.1, "RPBE": 2.87}, "in_r²SCAN": {"with_no_vacancy": {"distance_from_the_site_Å": 0.3, "neighbours": {"Si": {"count": 2, "shortest_Å": 2.62, "mean_Å": 2.68}, "Ta": {"count": 5, "shortest_Å": 2.81, "mean_Å": 2.95}, "W": {"count": 3, "shortest_Å": 2.82, "mean_Å": 2.86}}, "charge_e": -0.18, "volume_Å³": 18.6, "moment_μB": 0.0}, "at_the_start": {"neighbours": {"Si": {"count": 3, "shortest_Å": 2.77, "mean_Å": 2.8}, "Ta": {"count": 4, "shortest_Å": 2.83, "mean_Å": 3.07}, "W": {"count": 3, "shortest_Å": 2.73, "mean_Å": 2.88}}, "charge_e": 0.02, "volume_Å³": 20.3, "moment_μB": 0.0, "atoms_near": "W 1.15 1.59 -1.89; Si 2.72 0.52 -0.07; W -2.77 0.17 -0.33; Si -1.32 1.01 -2.27; Si -1.77 1.04 1.93; Ta 1.70 -2.19 0.56; Ta -1.83 -1.98 1.11; W 1.63 2.61 0.57; Ta -1.14 2.94 -0.29; Si 0.29 -1.56 2.80; Ta 2.28 0.25 2.48; Si -0.34 -3.30 -0.70"}}}, {"hop": 2, "cell": 1, "between_sites_of": "W", "no_barrier": "From both sites the guest relaxed to within 1 Å of one place, so it makes no hop between them.", "no_binding": "The guest's places with and without the vacancy are 2.2 Å apart, so the difference between two sites would count as binding.", "doubts": ["At the start, the guest lies over 1 Å from its place in the hop of the host's own atom."], "substitution_energy_eV": {"r²SCAN": 1.74, "PBEsol": 1.6, "RPBE": 1.72}, "barrier_of_the_host's_own_atom_eV": {"r²SCAN": 0.33, "PBEsol": 0.24, "RPBE": 0.26}, "vacancy's_formation_energy_with_no_guest_eV": {"r²SCAN": 2.27, "PBEsol": 2.39, "RPBE": 2.11}, "in_r²SCAN": {"with_no_vacancy": {"distance_from_the_site_Å": 0.1, "neighbours": {"Si": {"count": 3, "shortest_Å": 2.48, "mean_Å": 2.73}, "Ta": {"count": 6, "shortest_Å": 2.72, "mean_Å": 3.06}, "W": {"count": 4, "shortest_Å": 2.74, "mean_Å": 3.08}}, "charge_e": -0.16, "volume_Å³": 18.5, "moment_μB": 0.0}, "at_the_start": {"neighbours": {"Ta": {"count": 6, "shortest_Å": 2.86, "mean_Å": 3.06}, "W": {"count": 3, "shortest_Å": 2.82, "mean_Å": 2.84}}, "charge_e": -0.33, "volume_Å³": 21.0, "moment_μB": 0.0, "atoms_near": "W 1.78 -0.04 -2.19; W 1.94 1.96 0.64; Ta -0.38 1.68 2.28; W -1.38 -0.89 2.35; Ta -1.07 -0.66 -2.61; Si -0.99 -2.78 0.33; Ta -2.81 -1.07 -0.25; Ta 1.67 -2.52 -0.35; Ta 1.93 -0.34 2.38; Si -2.32 1.67 -1.52; Ta 0.17 2.52 -2.35; Si -0.15 3.58 0.17"}}}, {"hop": 3, "cell": 2, "between_sites_of": "W", "barrier_eV": {"r²SCAN": 1.03, "PBEsol": 1.04, "RPBE": 0.9}, "end_over_start_eV": {"r²SCAN": 0.86, "PBEsol": 0.88, "RPBE": 0.8}, "substitution_energy_eV": {"r²SCAN": 0.71, "PBEsol": 0.68, "RPBE": 0.85}, "binding_to_the_vacancy_eV": {"r²SCAN": 0.16, "PBEsol": 0.15, "RPBE": 0.14}, "activation_over_the_host's_own_atom_eV": {"r²SCAN": -1.9, "PBEsol": -1.84, "RPBE": -1.82}, "barrier_of_the_host's_own_atom_eV": {"r²SCAN": 2.77, "PBEsol": 2.74, "RPBE": 2.59}, "vacancy's_formation_energy_with_no_guest_eV": {"r²SCAN": 1.08, "PBEsol": 1.14, "RPBE": 1.03}, "log10_of_the_hop's_rate_per_s": {"100 °C": {"r²SCAN": -1.1, "PBEsol": -1.2, "RPBE": 0.8, "spread": 2.0}, "400 °C": {"r²SCAN": 5.4, "PBEsol": 5.4, "RPBE": 6.4, "spread": 1.0}}, "in_r²SCAN": {"with_no_vacancy": {"distance_from_the_site_Å": 0.1, "neighbours": {"Si": {"count": 1, "shortest_Å": 2.74, "mean_Å": 2.74}, "Ta": {"count": 6, "shortest_Å": 2.73, "mean_Å": 2.95}, "W": {"count": 4, "shortest_Å": 2.72, "mean_Å": 2.86}}, "charge_e": -0.35, "volume_Å³": 18.6, "moment_μB": 0.0}, "at_the_start": {"neighbours": {"Si": {"count": 2, "shortest_Å": 2.64, "mean_Å": 2.79}, "Ta": {"count": 6, "shortest_Å": 2.74, "mean_Å": 2.93}, "W": {"count": 3, "shortest_Å": 2.72, "mean_Å": 2.83}}, "charge_e": -0.48, "volume_Å³": 19.7, "moment_μB": 0.0, "atoms_near": "Si -0.72 -2.54 0.08; W 1.92 0.71 1.79; Ta -1.62 0.24 -2.20; W -1.88 2.08 0.36; Ta -2.47 -0.85 1.16; Ta 2.06 -2.00 0.44; Si 2.82 0.47 -0.65; W -0.61 1.00 2.72; Ta 1.34 -0.08 -2.64; Ta 0.59 2.63 -1.28; Ta 0.05 -1.83 2.51; Si 0.47 2.96 1.28"}, "at_the_top": {"neighbours": {"Si": {"count": 2, "shortest_Å": 2.69, "mean_Å": 2.81}, "Ta": {"count": 6, "shortest_Å": 2.73, "mean_Å": 2.89}, "W": {"count": 1, "shortest_Å": 2.88, "mean_Å": 2.88}}, "charge_e": -0.49, "volume_Å³": 21.7, "moment_μB": 0.0, "atoms_near": "Si -1.11 -0.97 2.25; Ta 1.47 1.94 -1.23; Ta -1.56 2.22 -0.46; Ta 0.54 -2.75 -0.09; W 2.26 -0.87 -1.55; Ta 2.10 -0.19 2.00; Si -1.51 -1.73 -1.82; Ta -2.84 -0.83 0.26; Ta -0.33 0.90 -3.04; Si -2.74 0.41 -2.28"}, "moving_most_across_the_top": "Si, 2.7 Å from the guest", "at_the_end": {"neighbours": {"Si": {"count": 2, "shortest_Å": 2.58, "mean_Å": 2.66}, "Ta": {"count": 6, "shortest_Å": 2.73, "mean_Å": 2.9}, "W": {"count": 2, "shortest_Å": 2.73, "mean_Å": 3.06}}, "charge_e": -0.53, "volume_Å³": 20.7, "moment_μB": 0.0}, "jump_Å": 2.77, "neighbours_left_behind": 7, "other_atoms_that_moved_over_1_Å": [], "band": [[0.0, 0.0], [0.2, 0.35], [0.4, 0.43], [1.0, 0.62], [1.8, 0.65], [2.1, 0.73], [2.4, 1.02], [2.5, 0.95], [2.7, 0.94], [2.8, 0.83]], "moved_with_spin": false, "rise_in_the_cell's_pressure_from_start_to_top_GPa": 0.6, "estimated_change_at_a_relaxed_volume_eV": {"barrier": 0.02}}}, {"hop": 4, "cell": 3, "between_sites_of": "Ta", "no_barrier": "The guest hardly rests at its start, as its path rises by under 0.05 eV, on the band or in the single points.", "no_binding": "The pair falls from its start with hardly any barrier, so that is no resting place.", "substitution_energy_eV": {"r²SCAN": 2.52, "PBEsol": 2.27, "RPBE": 2.35}, "barrier_of_the_host's_own_atom_eV": {"r²SCAN": 1.41, "PBEsol": 1.34, "RPBE": 1.25}, "vacancy's_formation_energy_with_no_guest_eV": {"r²SCAN": 2.66, "PBEsol": 2.61, "RPBE": 2.42}, "in_r²SCAN": {"with_no_vacancy": {"distance_from_the_site_Å": 0.0, "neighbours": {"Si": {"count": 4, "shortest_Å": 2.75, "mean_Å": 2.78}, "Ta": {"count": 5, "shortest_Å": 2.73, "mean_Å": 3.08}, "W": {"count": 5, "shortest_Å": 2.83, "mean_Å": 3.0}}, "charge_e": 0.13, "volume_Å³": 16.8, "moment_μB": 0.0}, "at_the_start": {"neighbours": {"Si": {"count": 3, "shortest_Å": 2.6, "mean_Å": 2.69}, "Ta": {"count": 2, "shortest_Å": 2.89, "mean_Å": 2.94}, "W": {"count": 4, "shortest_Å": 2.77, "mean_Å": 3.0}}, "charge_e": 0.25, "volume_Å³": 18.7, "moment_μB": 0.0, "atoms_near": "Si 1.32 0.65 2.14; Si 0.39 -2.65 -0.26; W 0.38 -1.09 -2.52; Si -0.85 1.86 1.87; Ta -1.97 0.66 -2.00; W 0.35 -1.88 2.29; Ta 0.73 1.92 -2.16; W 1.10 2.73 0.56; Si -2.95 -0.99 -0.24; Si -1.25 2.89 -0.77; W -2.33 -0.23 2.25; W -3.06 1.66 0.45"}}}], "run_times": ["r²SCAN relaxations and elastic bands in our DFT code, for a hop into a vacancy, 6 runs (99 atoms): 20 to 38 s each on one H100.", "searches for lower electronic states, and single points in r²SCAN, PBEsol and RPBE, in our DFT code, 6 runs (99 to 100 atoms): 38 to 137 s each on one H200.", "a search for paths on the learned potential PET-MAD-S 1.6, 4 runs (99 atoms): 95 to 754 s each on 4 vCPUs (AMD EPYC).", "searches for lower electronic states, and single points in r²SCAN, PBEsol and RPBE, in our DFT code, 9 runs (99 to 100 atoms): 42 to 152 s each on one H100.", "r²SCAN relaxations in our DFT code, of a guest on the host's site, 4 runs (100 atoms): 243 to 701 s each on 8 vCPUs (AMD EPYC, Intel Xeon).", "r²SCAN relaxations and elastic bands in our DFT code, for a hop into a vacancy, 2 runs (99 atoms): 36 to 38 s each on one H200.", "r²SCAN relaxation of an element's crystal in our DFT code, 3 runs (1 to 2 atoms): 9 to 33 s each on 8 vCPUs (AMD EPYC).", "PBEsol relaxation of an element's crystal in our DFT code, 3 runs (1 to 2 atoms): 7 to 26 s each on 8 vCPUs (AMD EPYC).", "RPBE relaxation of an element's crystal in our DFT code, 3 runs (1 to 2 atoms): 8 to 28 s each on 8 vCPUs (AMD EPYC)."]}